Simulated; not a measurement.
{"formula": "HfPd3Pt4", "space_group": "Immm", "property": "relaxed structure and formation energy", "method": {"name": "r²SCAN", "program": "our DFT code", "known_error": "On alloys and other crystals with few anions or none in our tests, it missed measured formation enthalpies by 0.05 eV per atom and volumes by 1.5% on average. Its competing phases and elements may have used any of our builds. Put on one zero, their energies agreed within 0.13 meV per atom in nine of ten, but about one magnetic run in fifty ended in another state."}, "notes": ["A learned potential took the relaxation's first steps, and DFT finished it. No distortion of lower symmetry was looked for, except any that an order of spins or orbitals brings, so the crystal may be unstable against one.", "The values with spin–orbit coupling rest on a further run, with no atom moved. All the others leave it out. In our tests on six compounds, our DFT code and VASP differed by 0.01 eV per atom on average in the coupling's effect on the formation energy.", "The hull is built from a list of measured and predicted phases of these elements, in the same method. Most of those were relaxed by a learned potential and then loosely by DFT, which in a few left the potential's cell as it was.", "In our tests the cohesive energies of 22 transition metals missed by 0.4 eV per atom on average, and a compound carries its elements' errors in proportion.", "The states at the Fermi level are averaged over about 0.1 eV.", "A label such as Pd1 counts that element's sites, in the structure's order.", "The formation energy is relative to hcp Hf, fcc Pd (ferromagnetic in r²SCAN, unlike the real metal; the moments lower that metal by about 10 meV per Pd atom) and fcc Pt.", "Our list of phases has no other structure of this formula, so none was compared."], "structure": {"cell": {"a": 3.925, "b": 3.958, "c": 16.009}, "sites": [["Hf", "2a", 0, 0, 0], ["Pd", "2c", 0.5, 0.5, 0], ["Pd", "4j", 0.5, 0, 0.1235], ["Pt", "4i", 0, 0, 0.2538], ["Pt", "4j", 0.5, 0, 0.3773]], "relaxed_in": "r²SCAN", "before_relaxation": {"source": "a calculated one from the Alexandria database", "space_group": "Immm", "cell": {"a": 3.959, "b": 3.996, "c": 16.082}, "sites": [["Hf", "2a", 0, 0, 0], ["Pd", "2c", 0.5, 0.5, 0], ["Pd", "4j", 0.5, 0, 0.1237], ["Pt", "4i", 0, 0, 0.2538], ["Pt", "4j", 0.5, 0, 0.3774]]}}, "values": {"formation_energy_eV_per_atom": -0.541, "energy_above_hull_meV_per_atom": 51, "cohesive_energy_eV_per_atom": 5.71, "band_gap_eV": 0.0, "states_at_fermi_level_per_eV_per_atom": 0.6, "unenhanced_sommerfeld_coefficient_mJ_per_K2_per_mol_of_atoms": 1.42, "density_g_per_cm3": 17.06, "volume_Å3_per_atom": 15.55, "magnetic_order": "none", "formation_energy_with_spin_orbit_eV_per_atom": -0.528, "band_gap_with_spin_orbit_eV": 0.0, "states_at_fermi_level_with_spin_orbit_per_eV_per_atom": 0.66, "dimensions_of_bonding": 3, "is_polar": false, "nearest_neighbours_Å": {"Pd–Pt": 2.78, "Hf–Pd": 2.79, "Pt–Pt": 2.79}, "neighbours": {"Hf": "8 Pd at 2.79 Å and 4 Pt at 2.79 Å [cuboctahedron]", "Pd1": "4 Pt at 2.78 Å, 4 Hf at 2.79 Å and 4 Pd at 2.80 Å [cuboctahedron]", "Pd2": "2 Hf at 2.79 Å, 8 Pt (6 at 2.79 and 2 at 2.86 Å) and 2 Pd at 2.80 Å [cuboctahedron]", "Pt1": "8 Pt (6 at 2.79 and 2 at 2.88 Å) and 4 Pd (2 at 2.79 and 2 at 2.86 Å) [cuboctahedron]", "Pt2": "6 Pd (2 at 2.78 and 4 at 2.79 Å), 4 Pt (2 at 2.79 and 2 at 2.88 Å) and 2 Hf at 2.79 Å [cuboctahedron]"}, "shortest_distances_of_other_pairs_Å": {"Hf–Hf": 3.93}, "lowest_mixture_of_other_formulas": [{"formula": "HfPd4Pt3", "space_group": "Immm", "share_of_atoms": 0.667, "formation_energy_eV_per_atom": -0.582, "structure_is_by_analogy": true}, {"formula": "HfPdPt6", "space_group": "P4/mmm", "share_of_atoms": 0.333, "formation_energy_eV_per_atom": -0.613, "structure_is_from": "Alexandria"}], "energy_above_that_mixture_meV_per_atom": 51}, "notes_on_the_results": {"notes": ["No lower state came from starting with parallel or opposed spins. The first, coarse run had moments, which died in the relaxation."]}, "run_times": {"relaxation_and_ground_state": ["The learned potential PET-MAD, first guess at the structure, which DFT may not use (8 atoms): 12 s on 4 vCPUs (Intel Xeon).", "Our DFT code, r²SCAN single point, 11 runs (8 atoms): from 11 s (64 k-points, spin-polarised) to 38 s (800 k-points) on 4 vCPUs (Intel Xeon), summing to 4.4 min.", "Our DFT code, r²SCAN single point, 2 runs (16 atoms, spin-polarised, light settings): 28 s (160 k-points) and 37 s (200 k-points) on 16 vCPUs (Intel Xeon).", "Our DFT code, r²SCAN relaxation, 3 runs (8 atoms): from 23 s (320 k-points, spin-polarised, 5 steps) to 36 s (800 k-points, 7 steps) on 16 vCPUs (Intel Xeon), summing to 84 s.", "Our DFT code, r²SCAN single point with band energies (8 atoms, 392 k-points, bands at 282 k-points): 21 s on 16 vCPUs (Intel Xeon).", "Our DFT code, r²SCAN single point with density of states (8 atoms, 144 k-points, 1,152-point k-mesh for the density of states): 32 s on 4 vCPUs (Intel Xeon).", "Our DFT code, r²SCAN+SOC single point with density of states (8 atoms, 144 k-points, 1,152-point k-mesh for the density of states): 50 s on 16 vCPUs (Intel Xeon).", "Together these used 79 vCPU-minutes."]}}